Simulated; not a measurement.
{"formula": "TaNbIr2Sn2", "space_group": "Pm", "property": "relaxed structure and formation energy", "method": {"name": "r²SCAN", "program": "dft", "known_error": "On alloys and other crystals with few anions or none in our tests, it missed measured formation enthalpies by 0.05 eV per atom and volumes by 1.5% on average. Its competing phases and elements may have used any of our builds. Put on one zero, their energies agreed within 0.13 meV per atom in nine of ten, but about one magnetic run in fifty ended in another state."}, "notes": ["A learned potential took the relaxation's first steps, and DFT finished it. No distortion of lower symmetry was looked for, except any that an order of spins or orbitals brings, so the crystal may be unstable against one.", "The values with spin–orbit coupling rest on a further run, with no atom moved. All the others leave it out.", "The hull is built from a list of measured and predicted phases of these elements, in the same method. Most of those were relaxed by a learned potential and then loosely by DFT, which in a few left the potential's cell as it was.", "In our tests the cohesive energies of 22 transition metals missed by 0.4 eV per atom on average, and a compound carries its elements' errors in proportion.", "A label such as Ta1 counts that element's sites, in the structure's order.", "The formation energy is relative to bcc Ta, bcc Nb, fcc Ir and grey Sn.", "Our list of phases has no other structure of this formula, so none was compared.", "In an intermetallic compound, boride, carbide or silicide of a transition metal, the gap in r²SCAN can be too wide as well as too narrow."], "structure": {"cell": {"a": 8.766, "b": 4.383, "c": 13.148, "beta": 109.47}, "sites": [["Ta", "1a", 0, 0, 0], ["Ta", "1a", 0.2498, 0, 0.5], ["Ta", "1a", 0.5, 0, 0.0002], ["Ta", "1b", 0.125, 0.5, 0.75], ["Nb", "1a", 0.7501, 0, 0.5003], ["Nb", "1b", 0.375, 0.5, 0.2502], ["Nb", "1b", 0.625, 0.5, 0.7503], ["Nb", "1b", 0.875, 0.5, 0.25], ["Ir", "1a", 0.1876, 0, 0.875], ["Ir", "1a", 0.4368, 0, 0.3756], ["Ir", "1a", 0.6878, 0, 0.876], ["Ir", "1a", 0.9386, 0, 0.3754], ["Ir", "1b", 0.0621, 0.5, 0.1242], ["Ir", "1b", 0.3114, 0.5, 0.6248], ["Ir", "1b", 0.562, 0.5, 0.1243], ["Ir", "1b", 0.8138, 0.5, 0.6257], ["Sn", "1a", 0.1249, 0, 0.2498], ["Sn", "1a", 0.3752, 0, 0.7501], ["Sn", "1a", 0.625, 0, 0.2502], ["Sn", "1a", 0.875, 0, 0.7504], ["Sn", "1b", 0.25, 0.5, -0.0001], ["Sn", "1b", 0.5003, 0.5, 0.5005], ["Sn", "1b", 0.75, 0.5, 0.0002], ["Sn", "1b", 0.9998, 0.5, 0.5]], "relaxed_in": "r²SCAN", "before_relaxation": {"source": "a calculated one from the Open Quantum Materials Database", "space_group": "Pm", "cell": {"a": 8.813, "b": 4.407, "c": 13.22, "beta": 109.47}, "sites": [["Ta", "1a", 0, 0, 0], ["Ta", "1a", 0.25, 0, 0.4999], ["Ta", "1a", 0.5002, 0, 0.0001], ["Ta", "1b", 0.1249, 0.5, 0.7499], ["Nb", "1a", 0.7501, 0, 0.5], ["Nb", "1b", 0.3751, 0.5, 0.2501], ["Nb", "1b", 0.6252, 0.5, 0.75], ["Nb", "1b", 0.8751, 0.5, 0.25], ["Ir", "1a", 0.1876, 0, 0.875], ["Ir", "1a", 0.4369, 0, 0.3753], ["Ir", "1a", 0.688, 0, 0.8758], ["Ir", "1a", 0.9386, 0, 0.3754], ["Ir", "1b", 0.0622, 0.5, 0.1243], ["Ir", "1b", 0.3115, 0.5, 0.6246], ["Ir", "1b", 0.5622, 0.5, 0.1242], ["Ir", "1b", 0.8137, 0.5, 0.6254], ["Sn", "1a", 0.125, 0, 0.2499], ["Sn", "1a", 0.3754, 0, 0.75], ["Sn", "1a", 0.6252, 0, 0.2501], ["Sn", "1a", 0.8747, 0, 0.7499], ["Sn", "1b", 0.2501, 0.5, 0.0001], ["Sn", "1b", 0.5004, 0.5, 0.5001], ["Sn", "1b", 0.7501, 0.5, 0], ["Sn", "1b", 0.9997, 0.5, 0.4998]]}}, "values": {"formation_energy_eV_per_atom": -0.637, "energy_above_hull_meV_per_atom": 0, "cohesive_energy_eV_per_atom": 6.5, "band_gap_eV": 0.94, "gap_is_direct": false, "least_direct_gap_eV": 1.03, "density_g_per_cm3": 12.49, "volume_Å3_per_atom": 19.84, "magnetic_order": "none", "formation_energy_with_spin_orbit_eV_per_atom": -0.637, "band_gap_with_spin_orbit_eV": 0.9, "least_direct_gap_with_spin_orbit_eV": 1.03, "dimensions_of_bonding": 3, "is_polar": true, "nearest_neighbours_Å": {"Ta–Ir": 2.67, "Ir–Sn": 2.68, "Nb–Ir": 2.69}, "neighbours": {"Ta1, Ta2, Ta3 and Ta4": "4 Ir at 2.67 to 2.68 Å and 6 Sn at 3.09 to 3.10 Å", "Nb1, Nb2, Nb3 and Nb4": "4 Ir at 2.69 Å and 6 Sn at 3.10 Å", "Ir1": "4 Sn at 2.68 Å and 4 Ta at 2.68 Å", "Ir2, Ir4 and Ir8": "1 Ta at 2.67 Å, 4 Sn at 2.68 to 2.69 Å and 3 Nb at 2.69 Å", "Ir3, Ir5 and Ir7": "2 Ta at 2.68 Å, 4 Sn at 2.68 to 2.69 Å and 2 Nb at 2.69 Å", "Ir6": "4 Sn (1 at 2.68 and 3 at 2.69 Å), 3 Ta at 2.68 Å and 1 Nb at 2.69 Å", "Sn1 and Sn6": "4 Ir at 2.68 to 2.69 Å, 2 Ta at 3.10 Å and 4 Nb at 3.10 Å", "Sn2 and Sn7": "4 Ir at 2.68 to 2.69 Å, 2 Nb at 3.10 Å and 4 Ta at 3.10 Å", "Sn3": "4 Ir at 2.69 Å, 5 Nb at 3.10 Å and 1 Ta at 3.10 Å", "Sn4 and Sn8": "4 Ir at 2.68 to 2.69 Å, 3 Ta at 3.09 to 3.10 Å and 3 Nb at 3.10 Å", "Sn5": "4 Ir at 2.68 Å, 5 Ta at 3.10 Å and 1 Nb at 3.10 Å"}, "lowest_mixture_of_other_formulas": [{"formula": "NbIrSn", "space_group": "F-43m", "share_of_atoms": 0.5, "formation_energy_eV_per_atom": -0.651, "structure_is_by_analogy": true}, {"formula": "TaIrSn", "space_group": "F-43m", "share_of_atoms": 0.5, "formation_energy_eV_per_atom": -0.62, "structure_is_by_analogy": true}], "energy_above_that_mixture_meV_per_atom": -1}, "notes_on_the_results": {"notes": ["No moments survive from a start with parallel spins.", "The band gap is indirect, from the zone-boundary point k = (0, 0, 0.5) to the zone-boundary point k = (0, 0.5, 0.5). The least direct gap lies at the zone-boundary point k = (0, 0.5, 0.5). Here k is in the reciprocal axes of the conventional cell."]}, "run_times": {"relaxation_and_ground_state": ["The learned potential PET-MAD, first guess at the structure, which DFT may not use (24 atoms): 13 s on 4 vCPUs (AMD EPYC).", "r²SCAN single point, 2 runs (24 atoms): 51 s (24 k-points) and 1.7 min (18 k-points, spin-polarised) on 4 vCPUs (Intel Xeon).", "r²SCAN single point (24 atoms, 72 k-points): 46 s on 16 vCPUs (Intel Xeon).", "r²SCAN relaxation (24 atoms, 18 k-points, 4 steps): 20 s on 16 vCPUs (Intel Xeon).", "r²SCAN single point with band energies, 2 runs (24 atoms, 48 k-points): 34 s (bands at 22 k-points) and 87 s (bands at 99 k-points) on 16 vCPUs (Intel Xeon).", "r²SCAN+SOC single point with band energies (24 atoms, 24 k-points, bands at 11 k-points): 88 s on 16 vCPUs (Intel Xeon).", "Together these used 84 vCPU-minutes."]}}